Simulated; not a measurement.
{"formula": "TbMnO3", "space_group": "Pnma", "property": "relaxed structure and ground state", "method": {"name": "vdW-DF2", "program": "VASP 6.6.1", "in_general": "The crystal is relaxed with density functional theory in VASP, a plane-wave PAW code, using vdW-DF2, a nonlocal van der Waals functional, with spin. DFT starts from a learned potential's guess (PET-MAD or PET-OMat) where that lies near the starting structure, and from the starting structure too where the guess goes far. A few collinear magnetic orders are tried wherever a moment survives, and the relaxation keeps the starting symmetry unless such an order lowers it. All this is at 0 K, for perfectly ordered crystals, without zero-point energy, spin–orbit coupling or a Hubbard U. VASP gives the energies, forces and stresses, and our own optimiser moves the atoms and the cell, with the stress corrected for the finite cutoff.", "caveats": ["Holding 4f in the core can leave false steps in formation energy against La and Lu, which keep it in the valence. We haven't measured them in vdW-DF2. A frozen 4f shell overstates the lanthanides' contraction. In our r²SCAN tests against measured cells, insulators' volumes were typically 2% too large with Pr or Nd and 1 to 2% too small with Dy to Tm, against 0.5% too large with Y, La or Lu.", "Tb's filled 4f level can really lie above the anions' bands, and narrow the gap greatly. Tb₂O₃'s measured optical gap is 3.8 eV (quoted by Gillen et al., arXiv:1208.0503), while in our test HSE06 gave 5.1 with that shell frozen.", "This functional's exchange is a GGA's, which makes a magnetic insulator's gap far too narrow, or closes it. In our test rev-vdW-DF2 gave NiCl₂ 1.0 eV, where HSE06 gave 4.2.", "Our PAW files hold the 4f electrons of Tb in the core, as those of a trivalent ion, so its 4f moments and levels are left out unless a method treats that shell by name."]}, "notes": ["Tb is calculated as trivalent, with its 4f electrons held in the core, so their moment and levels are left out.", "This functional's exchange is a GGA's, which makes a magnetic insulator's gap far too narrow, or closes it. In our test rev-vdW-DF2 gave NiCl₂ 1.0 eV, where HSE06 gave 4.2."], "values": {"volume_Å3_per_atom": 12.27, "density_g_per_cm3": 7.09, "formation_energy_eV_per_atom": -2.98, "band_gap_eV": 0.82, "least_direct_gap_eV": 0.92, "magnetic_order_without_4f_moments": "antiferromagnetic", "net_spin_moment_without_4f_moments_μB_per_formula_unit": 0.0, "largest_atomic_spin_moment_without_4f_moments_μB": 3.06}, "structure": {"cell": {"a": 6.067, "b": 7.487, "c": 5.403}, "sites": [["Tb", "4c", 0.0875, 0.25, 0.4835], ["Mn", "4a", 0, 0, 0], ["O", "4c", 0.4627, 0.25, 0.6124], ["O", "8d", 0.1668, 0.553, 0.7028]], "relaxed_in": "vdW-DF2", "starting_structure": "a measured one from the Crystallography Open Database", "before_relaxation": {"space_group": "Pnma", "cell": {"a": 5.856, "b": 7.401, "c": 5.302}, "sites": [["Tb", "4c", 0.081, 0.25, 0.4836], ["Mn", "4a", 0, 0, 0], ["O", "4c", 0.4694, 0.25, 0.6083], ["O", "8d", 0.1733, 0.5523, 0.7085]]}}, "measured": ["Measured at an unlisted temperature: a = 5.856 Å, b = 7.401 Å and c = 5.302 Å (Blasco et al., Physical Review B 62, 5609, 2000; COD 1525688). The relaxed volume is 6.8% larger. In the measured cell, the relaxed fractional coordinates put every atom within 0.05 Å of its measured place."], "notes_on_the_results": {"notes": ["Relaxed TbMnO₃: space group Pnma, 20 atoms in the primitive cell, 12.27 Å³ per atom, 7.09 g/cm³", "Neighbours: Tb has 8 O at 2.31 to 2.60 Å [1 more O at 3.31 Å]. Mn has 6 O (2 at 1.94, 2 at 1.98 and 2 at 2.33 Å) [MnO₆ octahedron, uneven bonds, angles 85 to 95°]. O1 has 2 Mn at 1.98 Å (142° apart) and 2 Tb at 2.31 and 2.38 Å. O2 has 2 Mn at 1.94 and 2.33 Å and 3 Tb (1 at 2.36, 1 at 2.59 and 1 at 2.60 Å). The shortest Tb–Mn distance is 3.13 Å, Mn–Mn 3.74 Å and Tb–Tb 3.90 Å.", "Formation energy: −2.980 eV per atom, from hcp Tb (space group P6_3/mmc), antiferromagnetic γ-Mn (space group I4/mmm, not its usual form) and O₂ molecules.", "Holding 4f in the core can leave false steps in formation energy against La and Lu, which keep it in the valence. We haven't measured them in vdW-DF2. A frozen 4f shell overstates the lanthanides' contraction. In our r²SCAN tests against measured cells, insulators' volumes were typically 2% too large with Pr or Nd and 1 to 2% too small with Dy to Tm, against 0.5% too large with Y, La or Lu. Tb's filled 4f level can really lie above the anions' bands, and narrow the gap greatly. Tb₂O₃'s measured optical gap is 3.8 eV (quoted by Gillen et al., arXiv:1208.0503), while in our test HSE06 gave 5.1 with that shell frozen.", "Magnetism: antiferromagnetic, with no net moment. Spins are opposed in all of the Mn–Mn pairs at 3.74 Å and in half at 4.06 Å. The spins form (120) layers 1.6 Å apart, two up and two down. The pairs that O bridges at over 140° are Mn–O–Mn at 3.74 Å (142°), all opposed; and Mn–O–Mn at 4.06 Å (144°), half opposed. The moments within atomic spheres, whose radii are about 0.4 of each atom's shortest bond and so grow with it, are Mn ±3.06; O2 ±0.07 and 0.00 μB. Tb's 4f moment is left out, since its 4f electrons are held in the core.", "This is the lowest state found from 17 collinear starts. On the structure relaxed from parallel spins, rougher runs with fewer k-points give the states these energies in meV per Mn, by the share of Mn–Mn pairs that are opposed: this order (all at 3.76 Å, half at 4.06 Å, none at 5.42 Å and all at 6.04 Å), −30; all at 3.76 Å, half at 4.06 Å, all at 5.42 Å and none at 6.04 Å, −27; half at 3.76 Å, half at 4.06 Å, none at 5.42 Å and all at 6.04 Å, −24; all at 3.76 Å, all at 4.06 Å, none at 5.42 Å and none at 6.04 Å, −23; parallel, 0. With each relaxed and with the full k-points, this state lies 38 meV per Mn below parallel spins. The list leaves out further states, from −21 up.", "This order shifts atoms by up to 0.05 Å, which is averaged out in the structure above. Before that averaging, Mn has 6 O (4 at 1.94 to 1.98 and 2 at 2.28 to 2.38 Å).", "Band gap (vdW-DF2): 0.82 eV, indirect. The least direct gap is 0.92 eV. That is in the zone of the magnetic cell, which is twice as large as the crystal's primitive cell and folds its bands."]}, "run_times": {"this_calculation": ["VASP, vdW-DF2 single point, 24 runs (spin-polarised): from 49 s (20 atoms, 36 k-points, light settings) to 7.7 min (40 atoms, 48 k-points) on 32 vCPUs, summing to 82 min.", "The learned potential PET-OMat, finite-difference Hessian to precondition DFT's relaxation, 3 runs: from 5 s (20 atoms) to 7 s (40 atoms) on 4 vCPUs (AMD EPYC), summing to 18 s.", "VASP, vdW-DF2 relaxation, 3 runs (spin-polarised, 5 steps): from 4.8 min (20 atoms, 54 k-points) to 28 min (40 atoms, 24 k-points) on 32 vCPUs (AMD EPYC), summing to 42 min.", "VASP, vdW-DF2 single point with band energies (40 atoms, 48 k-points, bands at 94 k-points, spin-polarised): 62 min on 32 vCPUs (AMD EPYC).", "Together these used 99 vCPU-hours."]}}